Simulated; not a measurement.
{"material": "ZrSi₂ on H-terminated diamond(001)", "family": "contacts to diamond", "design": {"semiconductor": "diamond", "face": "(001)", "contact": "ZrSi2", "termination": "H"}, "name": "ZrSi₂ on H-terminated diamond(001)", "semiconductor": "diamond", "semiconductor_face": "(001)", "contact": "ZrSi2", "contact_structure": "C49", "contact_space_group": "Cmcm", "spin": "none, so any magnetic order is left out", "terminating_element": "H", "segregated_element": null, "method": "Periodic cells of alternating semiconductor and contact, each with two interfaces and its own orientation of the contact, which takes the strain. The learned potential PET-MAD chose each cell's endings and arrangement. Our DFT code then relaxed all but the semiconductor's middle in r²SCAN (PAW, 480 eV). A barrier joins r²SCAN's Fermi level to the bulk's HSE06 band edges through the electrostatic potential in that middle, with spin–orbit coupling in the valence edge. It and the interface energy are means of the cell's two interfaces. The interface energy is against the bulk semiconductor and the strained contact, whose strain energy is the learned potential's, at the chemical potentials given, which are in the middle of any range that is left free, and against the pure element for any added atoms. That with no reservoir has each cell at the potentials that favour it least, of those that the two crystals allow. A relaxation has settled once its forces are under 0.12 eV/Å and the next step promises under 0.03 eV, or once they are under 0.35 eV/Å and two steps have gained under 0.03 eV.", "check_against_measurements": {"summary": "This method failed its comparison with measurements on such contacts. Against published hole barriers of 38 contacts on bare or terminated diamond, it was 0.62 eV off (root mean square), and 0.31 eV too high on average. The difference between two contacts or terminations was 0.66 eV off, which ties with the 0.67 eV of predicting none. Compounds and interface energies are unchecked. That comparison came before terminated faces were made to keep their order, and a rerun of most of those cases was no better. The calculated gap is 5.30 eV, against a measured 5.47 (as quoted by Baumann and Nemanich, Journal of Applied Physics 83, 2072, 1998). So these values are this method's, and aren't known to be a real contact's.", "properties": {}}, "notes": ["with one cell, the barrier is that of the arrangement found, and another search could give a different one", "every interface is clean and at 0 K; the search lets the outer 3 to 4 Å of each crystal mix, which for a reactive metal can take up most or all of the contact, as that may be only 11 Å thick", "the search is short and can miss the lowest arrangement, and the barriers have no image lowering or band bending", "the k-mesh is shifted to leave out the zone's centre, so states at a band's very edge aren't sampled; a negative barrier means that the Fermi level lies in the band, and its size is rough", "VASP supplied the band edges' small steps from the k-mesh to the true extrema, and the spin–orbit shift", "each face has one terminating atom for each of its outer atoms, and the search favoured arrangements that keep that layer on it under the contact"], "electron_barrier_eV": 3.42, "hole_barrier_eV": 1.88, "hse06_band_gap_eV": 5.3, "interface_energy_J_per_m2": 1.9, "interface_energy_with_no_reservoir_J_per_m2": 2.53, "values_are": "means over the cells", "cells_without_a_result": 0, "barrier_standard_error_eV": 0.14, "barrier_standard_error_is": "from the 0.14 eV by which such a contact's cells usually scatter", "chemical_potentials_against_the_elements_eV": {"C": 0.0, "Zr": -0.99, "Si": -0.5}, "cells": [{"contact_face": "(010)", "contact_strains_percent": [-2.9, -3.4], "area_angstrom2": 25.4, "formula": "C84H8Si20Zr12", "electron_barrier_eV": 3.42, "hole_barrier_eV": 1.88, "interface_energy_J_per_m2": 1.9, "rough_electron_barriers_at_the_semiconductors_upper_and_lower_faces_from_the_field_in_its_middle_eV": [3.49, 3.34], "k_mesh": [6, 6, 1], "largest_force_eV_per_angstrom": 0.185, "relaxation_settled": true, "thickest_mixed_layer_angstrom": 0.0, "contact_atoms": 32, "contact_atoms_over_3.6_angstrom_from_the_semiconductors": 32, "structure_from_the_learned_potential": {"lattice_angstrom": [[5.035, 0.0, 0.0], [0.0, 5.035, 0.0], [2.295, 0.321, 43.269]], "species": ["Zr", "Zr", "Si", "Si", "Si", "Si", "Zr", "Zr", "H", "H", "H", "H", "C", "C", "C", "C", "C", "C", "C", "C", "C", "C", "C", "C", "C", "C", "C", "C", "C", "C", "C", "C", "C", "C", "C", "C", "C", "C", "C", "C", "C", "C", "C", "C", "C", "C", "C", "C", "C", "C", "C", "C", "C", "C", "C", "C", "C", "C", "C", "C", "C", "C", "C", "C", "C", "C", "C", "C", "C", "C", "C", "C", "C", "C", "C", "C", "C", "C", "C", "C", "C", "C", "C", "C", "C", "C", "C", "C", "C", "C", "C", "C", "C", "C", "C", "C", "H", "H", "H", "H", "Zr", "Zr", "Si", "Si", "Si", "Si", "Zr", "Zr", "Si", "Si", "Si", "Si", "Zr", "Zr", "Si", "Si", "Si", "Si", "Zr", "Zr", "Si", "Si", "Si", "Si"], "cartesian_positions_angstrom": [[2.511, 2.527, -15.547], [5.028, 5.045, -15.546], [2.511, 5.046, -14.574], [5.029, 2.528, -14.574], [1.26, 1.268, -12.938], [3.763, 3.781, -12.939], [3.78, 1.263, -12.441], [1.247, 3.785, -12.442], [3.788, 1.262, -9.839], [1.245, 3.773, -9.838], [1.237, 1.264, -9.822], [3.792, 3.777, -9.826], [0.808, 1.265, -8.817], [4.231, 1.262, -8.818], [0.801, 3.783, -8.818], [4.221, 3.778, -8.821], [1.164, 5.041, -8.014], [3.864, 2.522, -8.015], [1.165, 2.522, -8.012], [3.867, 5.04, -8.016], [2.514, 5.037, -7.204], [2.517, 2.521, -7.204], [5.033, 5.039, -7.026], [5.031, 2.521, -7.027], [2.521, 1.261, -6.279], [2.513, 3.781, -6.282], [0.0, 1.262, -6.176], [5.028, 3.78, -6.176], [3.766, 1.263, -5.338], [3.754, 3.781, -5.337], [1.268, 3.779, -5.34], [1.274, 1.261, -5.342], [3.764, 5.04, -4.449], [1.272, 2.52, -4.45], [1.272, 5.038, -4.449], [3.764, 2.522, -4.45], [2.518, 2.518, -3.561], [2.518, 0.0, -3.561], [0.0, 2.518, -3.561], [0.0, 0.0, -3.561], [2.518, 3.777, -2.67], [2.518, 1.259, -2.67], [0.0, 3.777, -2.67], [0.0, 1.259, -2.67], [3.777, 1.259, -1.78], [3.777, 3.777, -1.78], [1.259, 1.259, -1.78], [1.259, 3.777, -1.78], [3.777, 2.518, -0.89], [3.777, 5.036, -0.89], [1.259, 2.518, -0.89], [1.259, 5.036, -0.89], [0.0, 0.0, 0.0], [0.0, 2.518, 0.0], [2.518, 0.0, 0.0], [2.518, 2.518, 0.0], [0.0, 1.259, 0.89], [0.0, 3.777, 0.89], [2.518, 1.259, 0.89], [2.518, 3.777, 0.89], [1.259, 3.777, 1.78], [1.259, 1.259, 1.78], [3.777, 3.777, 1.78], [3.777, 1.259, 1.78], [1.259, 0.0, 2.67], [1.259, 2.518, 2.67], [3.777, 0.0, 2.67], [3.777, 2.518, 2.67], [2.518, 2.518, 3.561], [2.518, 0.0, 3.561], [5.036, 2.518, 3.561], [5.036, 0.0, 3.561], [5.031, 1.246, 4.451], [2.515, 1.245, 4.45], [2.512, 3.791, 4.45], [5.03, 3.79, 4.447], [1.256, 1.242, 5.34], [3.773, 3.793, 5.34], [1.252, 3.791, 5.338], [3.773, 1.243, 5.34], [1.254, 2.517, 6.174], [3.773, 2.516, 6.175], [1.254, -0.003, 6.282], [3.773, 5.037, 6.281], [5.033, 2.514, 7.027], [2.513, 2.515, 7.027], [2.513, 5.034, 7.203], [5.031, 5.03, 7.205], [5.031, 1.348, 8.017], [2.509, 1.35, 8.017], [5.03, 3.679, 8.017], [2.512, 3.683, 8.018], [3.77, 1.707, 8.82], [1.253, 1.715, 8.823], [1.254, 3.326, 8.817], [3.771, 3.322, 8.82], [1.255, 3.759, 9.828], [3.771, 1.275, 9.832], [3.766, 3.763, 9.832], [1.245, 1.286, 9.84], [2.284, 0.33, 12.646], [4.793, 2.855, 12.646], [4.8, 0.336, 13.137], [2.274, 2.848, 13.176], [3.546, 1.585, 14.784], [1.019, 4.116, 14.784], [3.539, 4.108, 15.755], [1.025, 1.595, 15.756], [2.284, 0.333, 17.914], [4.802, 2.851, 17.914], [2.285, 2.85, 17.921], [4.802, 0.333, 17.919], [3.544, 1.591, 20.101], [1.026, 4.109, 20.101], [1.026, 1.592, 20.969], [3.543, 4.11, 20.969], [2.285, 0.331, 22.512], [4.802, 2.849, 22.512], [4.803, 0.331, 23.381], [2.285, 2.849, 23.381], [1.028, 4.108, 25.563], [3.546, 1.59, 25.563], [1.028, 1.59, 25.567], [3.546, 4.108, 25.567]]}, "structure_relaxed_in_r2scan": {"lattice_angstrom": [[5.035, 0.0, 0.0], [0.0, 5.035, 0.0], [2.286, 0.333, 43.303]], "species": ["Zr", "Zr", "Si", "Si", "Si", "Si", "Zr", "Zr", "H", "H", "H", "H", "C", "C", "C", "C", "C", "C", "C", "C", "C", "C", "C", "C", "C", "C", "C", "C", "C", "C", "C", "C", "C", "C", "C", "C", "C", "C", "C", "C", "C", "C", "C", "C", "C", "C", "C", "C", "C", "C", "C", "C", "C", "C", "C", "C", "C", "C", "C", "C", "C", "C", "C", "C", "C", "C", "C", "C", "C", "C", "C", "C", "C", "C", "C", "C", "C", "C", "C", "C", "C", "C", "C", "C", "C", "C", "C", "C", "C", "C", "C", "C", "C", "C", "C", "C", "H", "H", "H", "H", "Zr", "Zr", "Si", "Si", "Si", "Si", "Zr", "Zr", "Si", "Si", "Si", "Si", "Zr", "Zr", "Si", "Si", "Si", "Si", "Zr", "Zr", "Si", "Si", "Si", "Si"], "cartesian_positions_angstrom": [[2.508, 2.529, -15.549], [5.026, 5.047, -15.549], [2.509, 5.046, -14.605], [5.026, 2.529, -14.606], [1.253, 1.269, -13.0], [3.763, 3.79, -12.999], [3.772, 1.274, -12.453], [1.244, 3.786, -12.452], [3.771, 1.257, -9.836], [1.261, 3.782, -9.834], [1.222, 1.257, -9.842], [3.809, 3.78, -9.844], [0.806, 1.26, -8.83], [4.222, 1.261, -8.83], [0.812, 3.777, -8.827], [4.227, 3.78, -8.832], [1.168, 5.039, -8.02], [3.862, 2.522, -8.025], [1.168, 2.517, -8.02], [3.865, 5.035, -8.022], [2.518, 5.038, -7.214], [2.517, 2.517, -7.211], [5.033, 5.037, -7.028], [5.031, 2.518, -7.031], [2.521, 1.259, -6.283], [2.518, 3.779, -6.287], [-0.001, 1.261, -6.177], [5.035, 3.777, -6.179], [3.765, 1.26, -5.334], [3.763, 3.778, -5.342], [1.273, 3.782, -5.342], [1.271, 1.262, -5.341], [3.763, 5.034, -4.451], [1.273, 2.522, -4.453], [1.273, 5.04, -4.452], [3.763, 2.523, -4.451], [2.518, 2.518, -3.561], [2.518, 0.0, -3.561], [0.0, 2.518, -3.561], [0.0, 0.0, -3.561], [2.518, 3.777, -2.67], [2.518, 1.259, -2.67], [0.0, 3.777, -2.67], [0.0, 1.259, -2.67], [3.777, 1.259, -1.78], [3.777, 3.777, -1.78], [1.259, 1.259, -1.78], [1.259, 3.777, -1.78], [3.777, 2.518, -0.89], [3.777, 5.036, -0.89], [1.259, 2.518, -0.89], [1.259, 5.036, -0.89], [0.0, 0.0, 0.0], [0.0, 2.518, 0.0], [2.518, 0.0, 0.0], [2.518, 2.518, 0.0], [0.0, 1.259, 0.89], [0.0, 3.777, 0.89], [2.518, 1.259, 0.89], [2.518, 3.777, 0.89], [1.259, 3.777, 1.78], [1.259, 1.259, 1.78], [3.777, 3.777, 1.78], [3.777, 1.259, 1.78], [1.259, 0.0, 2.67], [1.259, 2.518, 2.67], [3.777, 0.0, 2.67], [3.777, 2.518, 2.67], [2.518, 2.518, 3.561], [2.518, 0.0, 3.561], [5.036, 2.518, 3.561], [5.036, 0.0, 3.561], [5.032, 1.244, 4.454], [2.512, 1.244, 4.454], [2.516, 3.791, 4.455], [5.032, 3.79, 4.454], [1.255, 1.242, 5.344], [3.775, 3.787, 5.344], [1.256, 3.786, 5.342], [3.772, 1.246, 5.343], [1.261, 2.515, 6.181], [3.778, 2.516, 6.183], [1.26, -0.005, 6.289], [3.779, 5.034, 6.289], [5.038, 2.515, 7.032], [2.519, 2.516, 7.034], [2.52, 5.033, 7.217], [5.037, 5.031, 7.218], [5.037, 1.345, 8.023], [2.519, 1.345, 8.025], [5.038, 3.682, 8.026], [2.516, 3.685, 8.025], [3.779, 1.699, 8.835], [1.26, 1.706, 8.832], [1.26, 3.328, 8.837], [3.777, 3.322, 8.827], [1.26, 3.744, 9.853], [3.781, 1.276, 9.848], [3.772, 3.751, 9.839], [1.253, 1.284, 9.846], [2.269, 0.358, 12.666], [4.789, 2.867, 12.652], [4.788, 0.349, 13.203], [2.272, 2.873, 13.228], [3.536, 1.607, 14.818], [1.008, 4.131, 14.818], [3.53, 4.125, 15.761], [1.016, 1.611, 15.761], [2.274, 0.348, 17.926], [4.791, 2.866, 17.926], [2.274, 2.866, 17.933], [4.792, 0.348, 17.933], [3.534, 1.605, 20.127], [1.016, 4.123, 20.127], [1.017, 1.604, 20.988], [3.534, 4.122, 20.988], [2.276, 0.345, 22.527], [4.794, 2.863, 22.527], [4.794, 0.345, 23.386], [2.276, 2.863, 23.386], [1.018, 4.121, 25.579], [3.535, 1.603, 25.579], [1.018, 1.603, 25.588], [3.536, 4.121, 25.588]]}}], "notes_on_the_results": {"notes": ["the search could add or remove atoms at the chemical potentials given, as if from a reservoir, and the interface energy includes what that gained; had the two crystals been their only source, with pure elements left over, the same cells would give 2.53 J/m², or less if those elements reacted in turn"]}, "run_times": ["structure search with the learned potential PET-MAD (124 atoms): 1,074 s on 16 vCPUs (AMD EPYC).", "r²SCAN relaxation in our DFT code (124 atoms): 191 s on 16 vCPUs (AMD EPYC).", "r²SCAN single point in our DFT code (124 atoms): 205 s on 16 vCPUs (AMD EPYC)."]}